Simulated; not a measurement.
{"formula": "CeBiPuO2", "space_group": "I4mm", "property": "magnetic ground state among collinear orders", "method": {"name": "r²SCAN", "program": "dft", "known_error": "On compounds of Ce, Yb and the actinides in our tests, it told rightly whether a magnet has a net moment or is an antiferromagnet in 29 of 41, and gave moments to 30 of 43 that have no magnetic order."}, "notes": ["The moments are spins alone, and a site's is that within a sphere whose radius is about 0.4 of its atom's shortest bond.", "The values with spin–orbit coupling rest on a further run, with no atom moved and the spins started along c. All the others leave it out. A small change in Ce's spin doesn't show that the coupling matters little.", "The polarisation is averaged over about 0.1 eV.", "r²SCAN leaves the 4f electron of trivalent Ce at the Fermi level, which can make an insulator a metal. A partly filled 4f shell has several states in r²SCAN, and a calculation can end in one that is up to 0.1 eV per atom above the lowest.", "A partly filled 5f shell has several states in r²SCAN, and a calculation can end in one that is up to 0.1 eV per atom above the lowest, with another gap and another ranking of the magnetic orders. In our tests, r²SCAN's volumes for metals with moments on plutonium ran from 6% too small to 10% too large.", "The moments on plutonium are the spins alone, without the orbital moment, which opposes the spin and is usually as large or larger. The real moments on plutonium, and their order, may be quite different, and in many such metals they vanish. With five 5f electrons plutonium's real moment is about 1 μB at most, and with six it is zero, so a larger spin here doesn't mean a larger real moment.", "DFT can miss strong correlation in the 5f bands of plutonium, so the real states at the Fermi level may be quite different.", "Without a U, r²SCAN can turn an insulating oxide or halide with moments into a metal.", "r²SCAN can give a metal moments that are too large, or that the real one lacks, and can choose the wrong order.", "The moment on Ce is the spin alone, without the orbital moment, which opposes the spin and is usually larger."], "caution": "Some of these results are doubtful; see the notes after them.", "values": {"magnetic_order": "ferromagnetic", "kind_of_order_is_decided_in_this_method": false, "net_moment_μB_per_formula_unit": 5.74, "magnetisation_T": 0.63, "site_moments_μB": {"Ce": 0.77, "Bi": -0.05, "Pu": 4.28, "O": -0.04}, "spin_polarisation_at_fermi_level_percent": 79, "with_spin_orbit": {"sizes_of_spin_moments_μB": {"Ce": 0.76, "Pu": 4.09}, "net_spin_moment_μB_per_formula_unit": 5.47}, "without_it_on_the_same_k_points": {"sizes_of_spin_moments_μB": {"Ce": 0.76, "Pu": 4.27}, "net_spin_moment_μB_per_formula_unit": 5.66}, "list_of_orders_from_another_structure_or_filling": [{"order": "spins opposed in half of the Pu–Pu pairs at 3.99 Å, half at 7.21 Å, half of the Ce–Pu pairs at 3.70 Å and none at 4.25 Å", "energy_meV_per_magnetic_atom": -62}, {"order": "spins opposed in half of the Pu–Pu pairs at 3.99 Å, half at 7.21 Å, half of the Ce–Pu pairs at 3.70 Å and all at 4.25 Å", "energy_meV_per_magnetic_atom": -45}, {"order": "spins opposed in none of the Pu–Pu pairs at 3.99 Å, all at 7.21 Å, none of the Ce–Pu pairs at 3.70 Å and all at 4.25 Å", "energy_meV_per_magnetic_atom": -11.8}, {"order": "parallel spins", "energy_meV_per_magnetic_atom": 0}, {"order": "Ce opposed to Pu (spins opposed in none of the Pu–Pu pairs at 3.99 Å, none at 7.21 Å, all of the Ce–Pu pairs at 3.70 Å and all at 4.25 Å)", "energy_meV_per_magnetic_atom": 1.4}, {"order": "spins opposed in all of the Pu–Pu pairs at 3.99 Å, half at 7.21 Å, half of the Ce–Pu pairs at 3.70 Å and all at 4.25 Å", "energy_meV_per_magnetic_atom": 35}]}, "structure": {"cell": {"a": 3.986, "c": 13.412}, "sites": [["Ce", "2a", 0, 0, 0], ["Bi", "2a", 0, 0, 0.3366], ["Pu", "2a", 0, 0, 0.6797], ["O", "4b", 0, 0.5, 0.0898]], "relaxed_in": "r²SCAN", "starting_structure": "a calculated one from the Alexandria database"}, "ground_state": {"method": "r²SCAN", "program": "dft", "energy_above_hull_meV_per_atom": 0}, "notes_on_the_results": {"notes": ["By their coarse meshes of k-points, the list's energies can be several meV off.", "The magnetic order is undecided, since an order that lay near or below parallel spins in rougher runs has no final run on this structure. The values are for the lowest that has one.", "This is the lowest state found from 12 collinear starts. The list's distances and energies, per Ce or Pu atom, are from rougher runs with fewer k-points, on the structure to which parallel spins first relaxed. With the two compared states relaxed and with the full k-points, the best other state lies 21 meV per Ce or Pu atom higher. The list leaves out further states, from +5.9 up.", "Parallel spins gain 50 meV per Ce or Pu atom on leaving the crystal's symmetry, under which the electrons share a degenerate level's orbitals equally. That comes from filling some of those orbitals rather than others, together with the distortion, and mostly from the filling if the atoms hardly move.", "Spin–orbit coupling, which the search of orders leaves out, splits an f shell's levels by itself, so the real crystal may gain nothing by distorting.", "A distortion to a lower symmetry strains the crystal by up to 0.9% and shifts atoms by up to 0.05 Å, which is averaged out in the structure that is given. Before that averaging, Pu has 4 O (1 at 2.30, 2 at 2.33 and 1 at 2.36 Å).", "Another order, which lay 11.8 meV per Ce or Pu atom below parallel spins in the rougher runs, has no final run on this state's structure. So their lead may be smaller.", "The list is from before parallel spins gained 50 meV per Ce or Pu atom, so its differences hold much of that gain, and aren't couplings of the spins."]}}